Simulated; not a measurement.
{"material": "amorphous Lu₀.₆Si₀.₄O₁.₇ on 4H-SiC", "family": "amorphous insulators on GaN and silicon carbide", "design": {"channel": "4H-SiC", "host": "Lu", "guest": "Si", "share": 0.4, "nitrogen": 0}, "what": "one periodic stack of amorphous Lu₀.₆Si₀.₄O₁.₇ and 4H-SiC(0001), with two interfaces", "formula": "Lu22C120H24O75Si135", "method": "Quenched from the melt with the learned potential PET-MAD, and partly relaxed in r²SCAN with the channel's inner planes held. The barriers use this stack's line-up, HSE06 edges for the channel, and dielectric-dependent PBE0 edges for the vibrating glass. The channel is two mirrored halves, whose backs are capped with hydrogen and face each other across a gap.", "check_against_measurements": {"summary": "Barriers for holes were compared with 18 photoemission values from three groups, mostly of simple oxides on GaN. A change of insulator within one group's values was 0.63 eV off, against 1.03 eV for predicting no change, but among the metal oxides alone it was hardly better than predicting no change. Barriers for electrons failed the same check (1.6 eV off, no better than no change), and oxynitrides, the interface's own dipole and the other properties are unchecked.", "properties": {"barrier for holes": {"bar": "missed, with an error in a change of 0.63 eV, where 0.5 was allowed and predicting no change gives 1.03", "least_change_taken_as_resolved": "0.65 eV"}}, "failed": {"barrier for electrons": "an error in a change of 1.63 eV, against a bar of 0.50 and 1.60 for predicting no change"}}, "known_limit": "Against 12 measured cases on GaN and SiC, ten of this method's conduction edges were within about 0.8 eV, as often high as low. MgO's was about 3 eV too low, and that of an oxide of Al and Ti 1.5 eV too high. So a change in the barrier for electrons between insulators was no better than predicting none.", "caveats": ["By our own rule, a cell is partly crystallised if its cations' strongest Bragg peak is over half a perfect crystal's. Glassy ones have 0.15 to 0.4 of it, and some lie between.", "The hybrid's gaps of these glasses can miss those of real films by about 2 eV either way. Silica's is 9.9 eV against a measured 8.9 (Afanas'ev and Stesmans, 2000), and MgO's barriers on GaN are 2.3 eV for holes and 0.1 for electrons, against a measured 1.2 and 2.8 (Supardan and colleagues, 2019)."], "quench_ps": 13.8, "partly_crystallised": false, "strongest_bragg_peak_of_the_cations": 0.234, "barriers_ev": {"electrons": 1.266, "holes": 2.393}, "r2scan_gap_at_one_k_point_ev": 2.735, "largest_force_left_ev_angstrom": 0.051, "structure_from_learned_potential": {"lattice_angstrom": [[9.228, 5.328, 0.0], [-9.228, 5.328, 0.0], [0.0, 0.0, 43.982]], "sites_fractional": [["Si", 0.9985, 0.5012, 0.6226], ["Si", 0.1667, 0.8345, 0.6251], ["Si", 0.0009, 0.0015, 0.6222], ["Si", 0.1659, 0.3361, 0.6234], ["Si", 0.336, 0.6726, 0.6231], ["Si", 0.333, 0.1707, 0.6234], ["Si", 0.5039, 0.5099, 0.6234], ["Si", 0.6693, 0.8384, 0.6242], ["Si", 0.499, 0.0029, 0.6226], ["Si", 0.6671, 0.3363, 0.6208], ["Si", 0.8332, 0.6697, 0.6246], ["Si", 0.8306, 0.168, 0.6202], ["C", 0.1661, 0.6683, 0.6092], ["C", 0.3328, 0.0027, 0.6095], ["C", 0.1675, 0.1704, 0.6088], ["C", 0.3333, 0.5025, 0.6093], ["C", 0.5025, 0.8385, 0.6092], ["C", 0.5005, 0.3382, 0.6094], ["C", 0.6698, 0.6724, 0.6089], ["C", 0.8342, 0.0033, 0.6084], ["C", 0.6648, 0.1684, 0.6074], ["C", 0.833, 0.5034, 0.6088], ["C", 0.0001, 0.8336, 0.6095], ["C", 0.9992, 0.3346, 0.6086], ["Si", 0.1665, 0.6672, 0.5662], ["Si", 0.3328, 0.0, 0.5662], ["Si", 0.167, 0.1675, 0.5658], ["Si", 0.3332, 0.5003, 0.5661], ["Si", 0.5004, 0.8342, 0.566], ["Si", 0.4998, 0.3343, 0.5659], ["Si", 0.6675, 0.6679, 0.5661], ["Si", 0.8333, 0.0001, 0.5656], ["Si", 0.666, 0.1665, 0.5649], ["Si", 0.8334, 0.5012, 0.5657], ["Si", 0.9998, 0.8328, 0.5663], ["Si", 0.0003, 0.3336, 0.5655], ["C", 0.1667, 0.5, 0.5516], ["C", 0.3333, 0.8333, 0.5516], ["C", 0.1667, 1.0, 0.5516], ["C", 0.3333, 0.3333, 0.5516], ["C", 0.5, 0.6667, 0.5516], ["C", 0.5, 0.1667, 0.5516], ["C", 0.6667, 0.5, 0.5516], ["C", 0.8333, 0.8333, 0.5516], ["C", 0.6667, 1.0, 0.5516], ["C", 0.8333, 0.3333, 0.5516], ["C", 0.0, 0.6667, 0.5516], ["C", 0.0, 0.1667, 0.5516], ["Si", 0.1667, 0.5, 0.5086], ["Si", 0.3333, 0.8333, 0.5086], ["Si", 0.1667, 1.0, 0.5086], ["Si", 0.3333, 0.3333, 0.5086], ["Si", 0.5, 0.6667, 0.5086], ["Si", 0.5, 0.1667, 0.5086], ["Si", 0.6667, 0.5, 0.5086], ["Si", 0.8333, 0.8333, 0.5086], ["Si", 0.6667, 1.0, 0.5086], ["Si", 0.8333, 0.3333, 0.5086], ["Si", 0.0, 0.6667, 0.5086], ["Si", 0.0, 0.1667, 0.5086], ["C", 0.1667, 0.6667, 0.4942], ["C", 0.3333, 0.0, 0.4942], ["C", 0.1667, 0.1667, 0.4942], ["C", 0.3333, 0.5, 0.4942], ["C", 0.5, 0.8333, 0.4942], ["C", 0.5, 0.3333, 0.4942], ["C", 0.6667, 0.6667, 0.4942], ["C", 0.8333, 0.0, 0.4942], ["C", 0.6667, 0.1667, 0.4942], ["C", 0.8333, 0.5, 0.4942], ["C", 0.0, 0.8333, 0.4942], ["C", 0.0, 0.3333, 0.4942], ["Si", 0.1667, 0.6667, 0.4513], ["Si", 0.3333, 0.0, 0.4513], ["Si", 0.1667, 0.1667, 0.4513], ["Si", 0.3333, 0.5, 0.4513], ["Si", 0.5, 0.8333, 0.4513], ["Si", 0.5, 0.3333, 0.4513], ["Si", 0.6667, 0.6667, 0.4513], ["Si", 0.8333, 0.0, 0.4513], ["Si", 0.6667, 0.1667, 0.4513], ["Si", 0.8333, 0.5, 0.4513], ["Si", 0.0, 0.8333, 0.4513], ["Si", 0.0, 0.3333, 0.4513], ["C", 1.0, 0.5, 0.4371], ["C", 0.1667, 0.8333, 0.4371], ["C", 0.0, 0.0, 0.4371], ["C", 0.1667, 0.3333, 0.4371], ["C", 0.3333, 0.6667, 0.4371], ["C", 0.3333, 0.1667, 0.4371], ["C", 0.5, 0.5, 0.4371], ["C", 0.6667, 0.8333, 0.4371], ["C", 0.5, 1.0, 0.4371], ["C", 0.6667, 0.3333, 0.4371], ["C", 0.8333, 0.6667, 0.4371], ["C", 0.8333, 0.1667, 0.4371], ["Si", 1.0, 0.5, 0.3941], ["Si", 0.1667, 0.8333, 0.3941], ["Si", 0.0, 0.0, 0.3941], ["Si", 0.1667, 0.3333, 0.3941], ["Si", 0.3333, 0.6667, 0.3941], ["Si", 0.3333, 0.1667, 0.3941], ["Si", 0.5, 0.5, 0.3941], ["Si", 0.6667, 0.8333, 0.3941], ["Si", 0.5, 1.0, 0.3941], ["Si", 0.6667, 0.3333, 0.3941], ["Si", 0.8333, 0.6667, 0.3941], ["Si", 0.8333, 0.1667, 0.3941], ["C", 0.1667, 0.6667, 0.3798], ["C", 0.3333, 0.0, 0.3798], ["C", 0.1667, 0.1667, 0.3798], ["C", 0.3333, 0.5, 0.3798], ["C", 0.5, 0.8333, 0.3798], ["C", 0.5, 0.3333, 0.3798], ["C", 0.6667, 0.6667, 0.3798], ["C", 0.8333, 0.0, 0.3798], ["C", 0.6667, 0.1667, 0.3798], ["C", 0.8333, 0.5, 0.3798], ["C", 0.0, 0.8333, 0.3798], ["C", 0.0, 0.3333, 0.3798], ["H", 0.1667, 0.6667, 0.3554], ["H", 0.3333, 0.0, 0.3554], ["H", 0.1667, 0.1667, 0.3554], ["H", 0.3333, 0.5, 0.3554], ["H", 0.5, 0.8333, 0.3554], ["H", 0.5, 0.3333, 0.3554], ["H", 0.6667, 0.6667, 0.3554], ["H", 0.8333, 0.0, 0.3554], ["H", 0.6667, 0.1667, 0.3554], ["H", 0.8333, 0.5, 0.3554], ["H", 0.0, 0.8333, 0.3554], ["H", 0.0, 0.3333, 0.3554], ["Si", 0.9976, 0.5, 0.0023], ["Si", 0.1628, 0.8378, 0.9992], ["Si", 0.9945, 0.9995, 0.0017], ["Si", 0.1588, 0.3275, 0.9965], ["Si", 0.3206, 0.6599, 0.9968], ["Si", 0.3334, 0.1709, 0.0001], ["Si", 0.506, 0.4993, 0.998], ["Si", 0.6614, 0.8297, 0.0019], ["Si", 0.4946, 0.0, 0.0014], ["Si", 0.6665, 0.3359, 0.0024], ["Si", 0.8315, 0.6643, 0.0012], ["Si", 0.8274, 0.1643, 0.0021], ["C", 0.1648, 0.6694, 0.0141], ["C", 0.3294, 0.0019, 0.0145], ["C", 0.1636, 0.1659, 0.0135], ["C", 0.3313, 0.4974, 0.0102], ["C", 0.4912, 0.8276, 0.0127], ["C", 0.4988, 0.334, 0.0152], ["C", 0.6652, 0.6658, 0.0147], ["C", 0.8281, 0.9984, 0.016], ["C", 0.6631, 0.1663, 0.0151], ["C", 0.8326, 0.5005, 0.0161], ["C", 0.996, 0.8332, 0.0143], ["C", 0.9967, 0.331, 0.0143], ["Si", 0.1673, 0.6677, 0.0571], ["Si", 0.3324, 0.0005, 0.0573], ["Si", 0.1664, 0.167, 0.0569], ["Si", 0.333, 0.4996, 0.0556], ["Si", 0.4973, 0.8312, 0.0568], ["Si", 0.4994, 0.3335, 0.0576], ["Si", 0.6662, 0.6662, 0.0575], ["Si", 0.8327, 0.9998, 0.0582], ["Si", 0.6661, 0.1667, 0.0579], ["Si", 0.8334, 0.5003, 0.0582], ["Si", 0.9995, 0.8333, 0.0574], ["Si", 0.9998, 0.3327, 0.0573], ["C", 0.1667, 0.5, 0.0714], ["C", 0.3333, 0.8333, 0.0714], ["C", 0.1667, 1.0, 0.0714], ["C", 0.3333, 0.3333, 0.0714], ["C", 0.5, 0.6667, 0.0714], ["C", 0.5, 0.1667, 0.0714], ["C", 0.6667, 0.5, 0.0714], ["C", 0.8333, 0.8333, 0.0714], ["C", 0.6667, 1.0, 0.0714], ["C", 0.8333, 0.3333, 0.0714], ["C", 0.0, 0.6667, 0.0714], ["C", 0.0, 0.1667, 0.0714], ["Si", 0.1667, 0.5, 0.1145], ["Si", 0.3333, 0.8333, 0.1145], ["Si", 0.1667, 1.0, 0.1145], ["Si", 0.3333, 0.3333, 0.1145], ["Si", 0.5, 0.6667, 0.1145], ["Si", 0.5, 0.1667, 0.1145], ["Si", 0.6667, 0.5, 0.1145], ["Si", 0.8333, 0.8333, 0.1145], ["Si", 0.6667, 1.0, 0.1145], ["Si", 0.8333, 0.3333, 0.1145], ["Si", 0.0, 0.6667, 0.1145], ["Si", 0.0, 0.1667, 0.1145], ["C", 0.1667, 0.6667, 0.1288], ["C", 0.3333, 0.0, 0.1288], ["C", 0.1667, 0.1667, 0.1288], ["C", 0.3333, 0.5, 0.1288], ["C", 0.5, 0.8333, 0.1288], ["C", 0.5, 0.3333, 0.1288], ["C", 0.6667, 0.6667, 0.1288], ["C", 0.8333, 0.0, 0.1288], ["C", 0.6667, 0.1667, 0.1288], ["C", 0.8333, 0.5, 0.1288], ["C", 0.0, 0.8333, 0.1288], ["C", 0.0, 0.3333, 0.1288], ["Si", 0.1667, 0.6667, 0.1718], ["Si", 0.3333, 0.0, 0.1718], ["Si", 0.1667, 0.1667, 0.1718], ["Si", 0.3333, 0.5, 0.1718], ["Si", 0.5, 0.8333, 0.1718], ["Si", 0.5, 0.3333, 0.1718], ["Si", 0.6667, 0.6667, 0.1718], ["Si", 0.8333, 0.0, 0.1718], ["Si", 0.6667, 0.1667, 0.1718], ["Si", 0.8333, 0.5, 0.1718], ["Si", 0.0, 0.8333, 0.1718], ["Si", 0.0, 0.3333, 0.1718], ["C", 1.0, 0.5, 0.1859], ["C", 0.1667, 0.8333, 0.1859], ["C", 0.0, 0.0, 0.1859], ["C", 0.1667, 0.3333, 0.1859], ["C", 0.3333, 0.6667, 0.1859], ["C", 0.3333, 0.1667, 0.1859], ["C", 0.5, 0.5, 0.1859], ["C", 0.6667, 0.8333, 0.1859], ["C", 0.5, 1.0, 0.1859], ["C", 0.6667, 0.3333, 0.1859], ["C", 0.8333, 0.6667, 0.1859], ["C", 0.8333, 0.1667, 0.1859], ["Si", 1.0, 0.5, 0.229], ["Si", 0.1667, 0.8333, 0.229], ["Si", 0.0, 0.0, 0.229], ["Si", 0.1667, 0.3333, 0.229], ["Si", 0.3333, 0.6667, 0.229], ["Si", 0.3333, 0.1667, 0.229], ["Si", 0.5, 0.5, 0.229], ["Si", 0.6667, 0.8333, 0.229], ["Si", 0.5, 1.0, 0.229], ["Si", 0.6667, 0.3333, 0.229], ["Si", 0.8333, 0.6667, 0.229], ["Si", 0.8333, 0.1667, 0.229], ["C", 0.1667, 0.6667, 0.2433], ["C", 0.3333, 0.0, 0.2433], ["C", 0.1667, 0.1667, 0.2433], ["C", 0.3333, 0.5, 0.2433], ["C", 0.5, 0.8333, 0.2433], ["C", 0.5, 0.3333, 0.2433], ["C", 0.6667, 0.6667, 0.2433], ["C", 0.8333, 0.0, 0.2433], ["C", 0.6667, 0.1667, 0.2433], ["C", 0.8333, 0.5, 0.2433], ["C", 0.0, 0.8333, 0.2433], ["C", 0.0, 0.3333, 0.2433], ["H", 0.1667, 0.6667, 0.2677], ["H", 0.3333, 0.0, 0.2677], ["H", 0.1667, 0.1667, 0.2677], ["H", 0.3333, 0.5, 0.2677], ["H", 0.5, 0.8333, 0.2677], ["H", 0.5, 0.3333, 0.2677], ["H", 0.6667, 0.6667, 0.2677], ["H", 0.8333, 0.0, 0.2677], ["H", 0.6667, 0.1667, 0.2677], ["H", 0.8333, 0.5, 0.2677], ["H", 0.0, 0.8333, 0.2677], ["H", 0.0, 0.3333, 0.2677], ["O", 0.2434, 0.044, 0.8308], ["O", 0.5177, 0.7166, 0.8802], ["O", 0.8092, 0.1664, 0.6593], ["Si", 0.3911, 0.2323, 0.9278], ["O", 0.8785, 0.799, 0.737], ["O", 0.2255, 0.8916, 0.738], ["O", 0.6773, 0.3498, 0.9655], ["Lu", 0.2389, 0.0051, 0.6952], ["O", 0.2898, 0.4522, 0.7145], ["O", 0.3904, 0.0914, 0.9147], ["O", 0.7905, 0.228, 0.898], ["O", 0.6997, 0.9399, 0.7878], ["Si", 0.3241, 0.8304, 0.752], ["O", 0.7108, 0.6236, 0.9146], ["O", 0.158, 0.85, 0.9626], ["O", 0.8335, 0.0096, 0.7227], ["O", 0.9884, 0.49, 0.6597], ["O", 0.3412, 0.6814, 0.6596], ["O", 0.5149, 0.5259, 0.6603], ["Si", 0.9519, 0.9733, 0.7377], ["O", 0.1369, 0.3133, 0.9603], ["Lu", 0.7218, 0.0962, 0.7502], ["Lu", 0.0503, 0.9574, 0.8565], ["O", 0.6804, 0.8451, 0.6607], ["O", 0.0468, 0.4309, 0.9117], ["Si", 0.1415, 0.3612, 0.8485], ["Lu", 0.1911, 0.9917, 0.7811], ["O", 0.9595, 0.7227, 0.8653], ["O", 0.8392, 0.489, 0.9232], ["Lu", 0.0831, 0.1903, 0.9173], ["Lu", 0.5737, 0.3198, 0.7535], ["O", 0.0887, 0.062, 0.7144], ["Si", 0.8074, 0.0231, 0.8159], ["O", 0.5463, 0.5014, 0.9622], ["Lu", 0.9785, 0.1462, 0.6859], ["O", 0.5638, 0.3526, 0.9192], ["Si", 0.6646, 0.1701, 0.6738], ["O", 0.5233, 0.1331, 0.8302], ["Lu", 0.6249, 0.1672, 0.9304], ["O", 0.0583, 0.5035, 0.7787], ["O", 0.6873, 0.2033, 0.7092], ["Si", 0.8821, 0.4013, 0.8992], ["Lu", 0.104, 0.6526, 0.8185], ["O", 0.491, 0.0062, 0.9648], ["Si", 0.8201, 0.5794, 0.8507], ["O", 0.2779, 0.8111, 0.7885], ["Lu", 0.1812, 0.5423, 0.687], ["O", 0.0424, 0.4339, 0.8411], ["O", 0.3333, 0.1792, 0.6607], ["Si", 0.392, 0.6725, 0.8546], ["O", 0.2986, 0.4971, 0.8632], ["O", 0.005, 0.5017, 0.9656], ["O", 0.2077, 0.3299, 0.818], ["Lu", 0.4958, 0.9201, 0.8094], ["O", 0.1518, 0.3358, 0.6614], ["O", 0.5421, 0.9601, 0.9092], ["O", 0.3922, 0.2195, 0.7901], ["Si", 0.9672, 0.4608, 0.7473], ["Lu", 0.8291, 0.6535, 0.7754], ["Lu", 0.3352, 0.8807, 0.9295], ["O", 0.3944, 0.194, 0.723], ["O", 0.9519, 0.3014, 0.7396], ["Lu", 0.6849, 0.9424, 0.8824], ["O", 0.6293, 0.4766, 0.7107], ["O", 0.3046, 0.6853, 0.7353], ["O", 0.6955, 0.0443, 0.8394], ["O", 0.6721, 0.5825, 0.8491], ["Lu", 0.5184, 0.5001, 0.8866], ["O", 0.3404, 0.1924, 0.9631], ["Si", 0.6905, 0.501, 0.9419], ["O", 0.6745, 0.3196, 0.6592], ["Lu", 0.7776, 0.2858, 0.8243], ["O", 0.0304, 0.0578, 0.7697], ["O", 0.8547, 0.5335, 0.8171], ["O", 0.0025, 0.0066, 0.6589], ["Si", 0.815, 0.9893, 0.952], ["Lu", 0.6805, 0.7044, 0.6937], ["O", 0.9097, 0.1902, 0.8047], ["O", 0.3042, 0.7579, 0.8498], ["O", 0.9668, 0.9986, 0.9641], ["Lu", 0.1045, 0.3082, 0.7764], ["O", 0.0706, 0.2184, 0.8696], ["Lu", 0.4539, 0.483, 0.81], ["O", 0.4419, 0.3275, 0.8467], ["O", 0.3311, 0.4935, 0.7708], ["O", 0.1739, 0.8417, 0.6617], ["O", 0.4919, 0.9518, 0.7565], ["O", 0.8623, 0.9406, 0.8377], ["Si", 0.1206, 0.5618, 0.9383], ["O", 0.5463, 0.681, 0.7307], ["O", 0.025, 0.7998, 0.8006], ["O", 0.818, 0.4374, 0.8677], ["Si", 0.4064, 0.1864, 0.8267], ["O", 0.8273, 0.658, 0.6624], ["O", 0.8424, 0.0071, 0.9165], ["Si", 0.382, 0.5829, 0.7394], ["O", 0.2837, 0.6479, 0.9574], ["O", 0.0673, 0.9729, 0.9037], ["Lu", 0.8283, 0.4991, 0.6923], ["O", 0.6762, 0.8437, 0.9643], ["O", 0.6107, 0.507, 0.7797], ["Lu", 0.9646, 0.7557, 0.9216], ["O", 0.1334, 0.6927, 0.9169], ["O", 0.0325, 0.5598, 0.7171], ["O", 0.8237, 0.4791, 0.7489], ["O", 0.3127, 0.3051, 0.9101], ["O", 0.5188, 0.0316, 0.6607], ["O", 0.4708, 0.6949, 0.8215], ["Lu", 0.411, 0.3574, 0.6933], ["O", 0.6899, 0.2336, 0.7798], ["O", 0.8287, 0.6466, 0.9641], ["O", 0.8077, 0.134, 0.9641]]}, "structure_after_r2scan": {"lattice_angstrom": [[9.228, 5.328, 0.0], [-9.228, 5.328, 0.0], [0.0, 0.0, 43.982]], "sites_fractional": [["Si", 0.0026, 0.5012, 0.6225], ["Si", 0.1677, 0.8344, 0.6245], ["Si", 0.9995, 0.0, 0.6216], ["Si", 0.1679, 0.3348, 0.6229], ["Si", 0.3375, 0.6731, 0.623], ["Si", 0.3347, 0.1697, 0.6234], ["Si", 0.5058, 0.509, 0.6237], ["Si", 0.6695, 0.8369, 0.624], ["Si", 0.5007, 0.0025, 0.6226], ["Si", 0.6702, 0.3351, 0.6216], ["Si", 0.8359, 0.6694, 0.6238], ["Si", 0.833, 0.1663, 0.6203], ["C", 0.1681, 0.6686, 0.6088], ["C", 0.3346, 0.0025, 0.6094], ["C", 0.1688, 0.169, 0.6087], ["C", 0.3354, 0.5026, 0.6094], ["C", 0.5034, 0.8382, 0.609], ["C", 0.5032, 0.3375, 0.6099], ["C", 0.6709, 0.6712, 0.6088], ["C", 0.8335, 0.0017, 0.6077], ["C", 0.667, 0.168, 0.6077], ["C", 0.8353, 0.5021, 0.609], ["C", 0.0015, 0.8336, 0.609], ["C", 0.0007, 0.3335, 0.6084], ["Si", 0.1668, 0.6672, 0.5661], ["Si", 0.3332, 0.9999, 0.5662], ["Si", 0.1673, 0.1672, 0.5659], ["Si", 0.3336, 0.5003, 0.5662], ["Si", 0.5006, 0.8342, 0.566], ["Si", 0.5005, 0.3342, 0.5662], ["Si", 0.6676, 0.6677, 0.5661], ["Si", 0.8329, 0.9998, 0.5654], ["Si", 0.6663, 0.1664, 0.5651], ["Si", 0.8336, 0.5007, 0.5659], ["Si", 0.0, 0.8328, 0.5662], ["Si", 0.0004, 0.3333, 0.5656], ["C", 0.1667, 0.5, 0.5516], ["C", 0.3333, 0.8333, 0.5516], ["C", 0.1667, 1.0, 0.5516], ["C", 0.3333, 0.3333, 0.5516], ["C", 0.5, 0.6667, 0.5516], ["C", 0.5, 0.1667, 0.5516], ["C", 0.6667, 0.5, 0.5516], ["C", 0.8333, 0.8333, 0.5516], ["C", 0.6667, 1.0, 0.5516], ["C", 0.8333, 0.3333, 0.5516], ["C", 0.0, 0.6667, 0.5516], ["C", 0.0, 0.1667, 0.5516], ["Si", 0.1667, 0.5, 0.5086], ["Si", 0.3333, 0.8333, 0.5086], ["Si", 0.1667, 1.0, 0.5086], ["Si", 0.3333, 0.3333, 0.5086], ["Si", 0.5, 0.6667, 0.5086], ["Si", 0.5, 0.1667, 0.5086], ["Si", 0.6667, 0.5, 0.5086], ["Si", 0.8333, 0.8333, 0.5086], ["Si", 0.6667, 1.0, 0.5086], ["Si", 0.8333, 0.3333, 0.5086], ["Si", 0.0, 0.6667, 0.5086], ["Si", 0.0, 0.1667, 0.5086], ["C", 0.1667, 0.6667, 0.4942], ["C", 0.3333, 0.0, 0.4942], ["C", 0.1667, 0.1667, 0.4942], ["C", 0.3333, 0.5, 0.4942], ["C", 0.5, 0.8333, 0.4942], ["C", 0.5, 0.3333, 0.4942], ["C", 0.6667, 0.6667, 0.4942], ["C", 0.8333, 0.0, 0.4942], ["C", 0.6667, 0.1667, 0.4942], ["C", 0.8333, 0.5, 0.4942], ["C", 0.0, 0.8333, 0.4942], ["C", 0.0, 0.3333, 0.4942], ["Si", 0.1667, 0.6667, 0.4513], ["Si", 0.3333, 0.0, 0.4513], ["Si", 0.1667, 0.1667, 0.4513], ["Si", 0.3333, 0.5, 0.4513], ["Si", 0.5, 0.8333, 0.4513], ["Si", 0.5, 0.3333, 0.4513], ["Si", 0.6667, 0.6667, 0.4513], ["Si", 0.8333, 0.0, 0.4513], ["Si", 0.6667, 0.1667, 0.4513], ["Si", 0.8333, 0.5, 0.4513], ["Si", 0.0, 0.8333, 0.4513], ["Si", 0.0, 0.3333, 0.4513], ["C", 1.0, 0.5, 0.4371], ["C", 0.1667, 0.8333, 0.4371], ["C", 0.0, 0.0, 0.4371], ["C", 0.1667, 0.3333, 0.4371], ["C", 0.3333, 0.6667, 0.4371], ["C", 0.3333, 0.1667, 0.4371], ["C", 0.5, 0.5, 0.4371], ["C", 0.6667, 0.8333, 0.4371], ["C", 0.5, 1.0, 0.4371], ["C", 0.6667, 0.3333, 0.4371], ["C", 0.8333, 0.6667, 0.4371], ["C", 0.8333, 0.1667, 0.4371], ["Si", 1.0, 0.5, 0.3941], ["Si", 0.1667, 0.8333, 0.3941], ["Si", 0.0, 0.0, 0.3941], ["Si", 0.1667, 0.3333, 0.3941], ["Si", 0.3333, 0.6667, 0.3941], ["Si", 0.3333, 0.1667, 0.3941], ["Si", 0.5, 0.5, 0.3941], ["Si", 0.6667, 0.8333, 0.3941], ["Si", 0.5, 1.0, 0.3941], ["Si", 0.6667, 0.3333, 0.3941], ["Si", 0.8333, 0.6667, 0.3941], ["Si", 0.8333, 0.1667, 0.3941], ["C", 0.1667, 0.6667, 0.3798], ["C", 0.3333, 0.0, 0.3798], ["C", 0.1667, 0.1667, 0.3798], ["C", 0.3333, 0.5, 0.3798], ["C", 0.5, 0.8333, 0.3798], ["C", 0.5, 0.3333, 0.3798], ["C", 0.6667, 0.6667, 0.3798], ["C", 0.8333, 0.0, 0.3798], ["C", 0.6667, 0.1667, 0.3798], ["C", 0.8333, 0.5, 0.3798], ["C", 0.0, 0.8333, 0.3798], ["C", 0.0, 0.3333, 0.3798], ["H", 0.1667, 0.6667, 0.3554], ["H", 0.3333, 0.0, 0.3554], ["H", 0.1667, 0.1667, 0.3554], ["H", 0.3333, 0.5, 0.3554], ["H", 0.5, 0.8333, 0.3554], ["H", 0.5, 0.3333, 0.3554], ["H", 0.6667, 0.6667, 0.3554], ["H", 0.8333, 0.0, 0.3554], ["H", 0.6667, 0.1667, 0.3554], ["H", 0.8333, 0.5, 0.3554], ["H", 0.0, 0.8333, 0.3554], ["H", 0.0, 0.3333, 0.3554], ["Si", 0.9987, 0.4976, 0.0021], ["Si", 0.1633, 0.8348, 0.999], ["Si", 0.9961, 0.9979, 0.0018], ["Si", 0.1608, 0.3261, 0.9965], ["Si", 0.3225, 0.6578, 0.9972], ["Si", 0.3339, 0.168, 0.0001], ["Si", 0.5073, 0.4968, 0.9979], ["Si", 0.6622, 0.8274, 0.0019], ["Si", 0.4955, 0.9979, 0.0012], ["Si", 0.6672, 0.333, 0.0026], ["Si", 0.8327, 0.6618, 0.001], ["Si", 0.8283, 0.1623, 0.0018], ["C", 0.1654, 0.667, 0.0141], ["C", 0.3302, 0.9995, 0.0144], ["C", 0.1648, 0.1643, 0.0136], ["C", 0.333, 0.4956, 0.0103], ["C", 0.4926, 0.8261, 0.0128], ["C", 0.4992, 0.3314, 0.0152], ["C", 0.6662, 0.664, 0.0146], ["C", 0.8291, 0.9967, 0.0159], ["C", 0.6641, 0.1639, 0.0151], ["C", 0.8337, 0.4983, 0.016], ["C", 0.9968, 0.8313, 0.0141], ["C", 0.9975, 0.3289, 0.0141], ["Si", 0.1672, 0.6674, 0.057], ["Si", 0.3324, 0.0, 0.0571], ["Si", 0.1665, 0.1667, 0.0568], ["Si", 0.3334, 0.4992, 0.0556], ["Si", 0.4975, 0.8308, 0.0568], ["Si", 0.4994, 0.3331, 0.0575], ["Si", 0.6664, 0.6658, 0.0573], ["Si", 0.8327, 0.9995, 0.0581], ["Si", 0.6663, 0.1664, 0.0578], ["Si", 0.8336, 0.5, 0.0581], ["Si", 0.9995, 0.8328, 0.0572], ["Si", 0.9997, 0.3321, 0.0571], ["C", 0.1667, 0.5, 0.0714], ["C", 0.3333, 0.8333, 0.0714], ["C", 0.1667, 1.0, 0.0714], ["C", 0.3333, 0.3333, 0.0714], ["C", 0.5, 0.6667, 0.0714], ["C", 0.5, 0.1667, 0.0714], ["C", 0.6667, 0.5, 0.0714], ["C", 0.8333, 0.8333, 0.0714], ["C", 0.6667, 1.0, 0.0714], ["C", 0.8333, 0.3333, 0.0714], ["C", 0.0, 0.6667, 0.0714], ["C", 0.0, 0.1667, 0.0714], ["Si", 0.1667, 0.5, 0.1145], ["Si", 0.3333, 0.8333, 0.1145], ["Si", 0.1667, 1.0, 0.1145], ["Si", 0.3333, 0.3333, 0.1145], ["Si", 0.5, 0.6667, 0.1145], ["Si", 0.5, 0.1667, 0.1145], ["Si", 0.6667, 0.5, 0.1145], ["Si", 0.8333, 0.8333, 0.1145], ["Si", 0.6667, 1.0, 0.1145], ["Si", 0.8333, 0.3333, 0.1145], ["Si", 0.0, 0.6667, 0.1145], ["Si", 0.0, 0.1667, 0.1145], ["C", 0.1667, 0.6667, 0.1288], ["C", 0.3333, 0.0, 0.1288], ["C", 0.1667, 0.1667, 0.1288], ["C", 0.3333, 0.5, 0.1288], ["C", 0.5, 0.8333, 0.1288], ["C", 0.5, 0.3333, 0.1288], ["C", 0.6667, 0.6667, 0.1288], ["C", 0.8333, 0.0, 0.1288], ["C", 0.6667, 0.1667, 0.1288], ["C", 0.8333, 0.5, 0.1288], ["C", 0.0, 0.8333, 0.1288], ["C", 0.0, 0.3333, 0.1288], ["Si", 0.1667, 0.6667, 0.1718], ["Si", 0.3333, 0.0, 0.1718], ["Si", 0.1667, 0.1667, 0.1718], ["Si", 0.3333, 0.5, 0.1718], ["Si", 0.5, 0.8333, 0.1718], ["Si", 0.5, 0.3333, 0.1718], ["Si", 0.6667, 0.6667, 0.1718], ["Si", 0.8333, 0.0, 0.1718], ["Si", 0.6667, 0.1667, 0.1718], ["Si", 0.8333, 0.5, 0.1718], ["Si", 0.0, 0.8333, 0.1718], ["Si", 0.0, 0.3333, 0.1718], ["C", 1.0, 0.5, 0.1859], ["C", 0.1667, 0.8333, 0.1859], ["C", 0.0, 0.0, 0.1859], ["C", 0.1667, 0.3333, 0.1859], ["C", 0.3333, 0.6667, 0.1859], ["C", 0.3333, 0.1667, 0.1859], ["C", 0.5, 0.5, 0.1859], ["C", 0.6667, 0.8333, 0.1859], ["C", 0.5, 1.0, 0.1859], ["C", 0.6667, 0.3333, 0.1859], ["C", 0.8333, 0.6667, 0.1859], ["C", 0.8333, 0.1667, 0.1859], ["Si", 1.0, 0.5, 0.229], ["Si", 0.1667, 0.8333, 0.229], ["Si", 0.0, 0.0, 0.229], ["Si", 0.1667, 0.3333, 0.229], ["Si", 0.3333, 0.6667, 0.229], ["Si", 0.3333, 0.1667, 0.229], ["Si", 0.5, 0.5, 0.229], ["Si", 0.6667, 0.8333, 0.229], ["Si", 0.5, 1.0, 0.229], ["Si", 0.6667, 0.3333, 0.229], ["Si", 0.8333, 0.6667, 0.229], ["Si", 0.8333, 0.1667, 0.229], ["C", 0.1667, 0.6667, 0.2433], ["C", 0.3333, 0.0, 0.2433], ["C", 0.1667, 0.1667, 0.2433], ["C", 0.3333, 0.5, 0.2433], ["C", 0.5, 0.8333, 0.2433], ["C", 0.5, 0.3333, 0.2433], ["C", 0.6667, 0.6667, 0.2433], ["C", 0.8333, 0.0, 0.2433], ["C", 0.6667, 0.1667, 0.2433], ["C", 0.8333, 0.5, 0.2433], ["C", 0.0, 0.8333, 0.2433], ["C", 0.0, 0.3333, 0.2433], ["H", 0.1667, 0.6667, 0.2677], ["H", 0.3333, 0.0, 0.2677], ["H", 0.1667, 0.1667, 0.2677], ["H", 0.3333, 0.5, 0.2677], ["H", 0.5, 0.8333, 0.2677], ["H", 0.5, 0.3333, 0.2677], ["H", 0.6667, 0.6667, 0.2677], ["H", 0.8333, 0.0, 0.2677], ["H", 0.6667, 0.1667, 0.2677], ["H", 0.8333, 0.5, 0.2677], ["H", 0.0, 0.8333, 0.2677], ["H", 0.0, 0.3333, 0.2677], ["O", 0.2653, 0.0227, 0.8311], ["O", 0.5232, 0.702, 0.8804], ["O", 0.8145, 0.1624, 0.6595], ["Si", 0.3918, 0.2236, 0.9278], ["O", 0.9027, 0.7821, 0.7331], ["O", 0.2532, 0.8847, 0.7374], ["O", 0.6796, 0.3448, 0.9657], ["Lu", 0.2712, 0.0017, 0.6947], ["O", 0.3012, 0.4363, 0.7153], ["O", 0.3923, 0.084, 0.9145], ["O", 0.7961, 0.2169, 0.8977], ["O", 0.7195, 0.9217, 0.7861], ["Si", 0.3481, 0.8192, 0.7513], ["O", 0.7163, 0.613, 0.9143], ["O", 0.1589, 0.844, 0.9623], ["O", 0.8515, 0.9903, 0.7219], ["O", 0.001, 0.4924, 0.6596], ["O", 0.3436, 0.6838, 0.6594], ["O", 0.5192, 0.5245, 0.6606], ["Si", 0.9771, 0.957, 0.7342], ["O", 0.1422, 0.3133, 0.9602], ["Lu", 0.7451, 0.083, 0.7494], ["Lu", 0.0775, 0.9626, 0.8579], ["O", 0.676, 0.8408, 0.6605], ["O", 0.0544, 0.4204, 0.9121], ["Si", 0.1582, 0.3373, 0.846], ["Lu", 0.2129, 0.9774, 0.7807], ["O", 0.9664, 0.7201, 0.8658], ["O", 0.8393, 0.4728, 0.9229], ["Lu", 0.0861, 0.1821, 0.9178], ["Lu", 0.5957, 0.3041, 0.7533], ["O", 0.1092, 0.0503, 0.7105], ["Si", 0.8359, 0.0069, 0.8129], ["O", 0.5499, 0.4969, 0.9622], ["Lu", 0.992, 0.1479, 0.6866], ["O", 0.565, 0.3438, 0.9197], ["Si", 0.6714, 0.1664, 0.6744], ["O", 0.5486, 0.113, 0.8313], ["Lu", 0.6297, 0.1637, 0.9303], ["O", 0.0767, 0.4802, 0.7769], ["O", 0.6931, 0.1852, 0.7101], ["Si", 0.8905, 0.3906, 0.8995], ["Lu", 0.1227, 0.6329, 0.8155], ["O", 0.494, 0.0029, 0.9646], ["Si", 0.8384, 0.5722, 0.85], ["O", 0.3053, 0.7945, 0.7876], ["Lu", 0.1951, 0.5315, 0.6864], ["O", 0.0574, 0.4076, 0.8385], ["O", 0.3396, 0.1776, 0.6607], ["Si", 0.4023, 0.6537, 0.8535], ["O", 0.3161, 0.4753, 0.8603], ["O", 0.0088, 0.4982, 0.9653], ["O", 0.2235, 0.3024, 0.8158], ["Lu", 0.5243, 0.9071, 0.8076], ["O", 0.1564, 0.3335, 0.6608], ["O", 0.5429, 0.9539, 0.9091], ["O", 0.4189, 0.1973, 0.7905], ["Si", 0.9853, 0.445, 0.7456], ["Lu", 0.8471, 0.641, 0.7735], ["Lu", 0.3365, 0.8738, 0.93], ["O", 0.4166, 0.1891, 0.7229], ["O", 0.9723, 0.2879, 0.7356], ["Lu", 0.6827, 0.9314, 0.8832], ["O", 0.6508, 0.4747, 0.7103], ["O", 0.3231, 0.6727, 0.7344], ["O", 0.7308, 0.0276, 0.8384], ["O", 0.6839, 0.5643, 0.8486], ["Lu", 0.5277, 0.4856, 0.8855], ["O", 0.3406, 0.1865, 0.963], ["Si", 0.6931, 0.4933, 0.9425], ["O", 0.6844, 0.3188, 0.6603], ["Lu", 0.8053, 0.2724, 0.8234], ["O", 0.0559, 0.041, 0.7662], ["O", 0.8736, 0.5248, 0.8165], ["O", 0.9897, 0.0024, 0.6578], ["Si", 0.8163, 0.985, 0.952], ["Lu", 0.6951, 0.7078, 0.6925], ["O", 0.9297, 0.1728, 0.8], ["O", 0.3063, 0.7292, 0.8492], ["O", 0.9694, 0.9989, 0.9642], ["Lu", 0.1281, 0.291, 0.7733], ["O", 0.0859, 0.1965, 0.8681], ["Lu", 0.4748, 0.4657, 0.8103], ["O", 0.4596, 0.3057, 0.8468], ["O", 0.3528, 0.4828, 0.7714], ["O", 0.1741, 0.8403, 0.6611], ["O", 0.5166, 0.9383, 0.7553], ["O", 0.9085, 0.9274, 0.8293], ["Si", 0.1266, 0.553, 0.9386], ["O", 0.5619, 0.6669, 0.7305], ["O", 0.0507, 0.7757, 0.7956], ["O", 0.8464, 0.4346, 0.8668], ["Si", 0.4299, 0.1649, 0.8273], ["O", 0.8337, 0.6587, 0.6615], ["O", 0.843, 0.9974, 0.9164], ["Si", 0.3982, 0.569, 0.7396], ["O", 0.2885, 0.6442, 0.9579], ["O", 0.0745, 0.9665, 0.9056], ["Lu", 0.8514, 0.5114, 0.692], ["O", 0.6777, 0.8399, 0.9642], ["O", 0.629, 0.4897, 0.7796], ["Lu", 0.9679, 0.7463, 0.9212], ["O", 0.1374, 0.6818, 0.9168], ["O", 0.0517, 0.553, 0.7168], ["O", 0.842, 0.4629, 0.7484], ["O", 0.3148, 0.2963, 0.9097], ["O", 0.5207, 0.0322, 0.661], ["O", 0.4899, 0.6823, 0.8214], ["Lu", 0.4338, 0.3547, 0.6937], ["O", 0.7119, 0.2173, 0.7799], ["O", 0.8318, 0.6403, 0.9639], ["O", 0.808, 0.1299, 0.9636]]}, "definitions": "The barrier for holes is the channel's valence edge less the insulator's, and that for electrons is the insulator's conduction edge less the channel's. By our own rule, the glass's valence edge passes over one filled level for every 20 anions, which in oxides usually puts it 0.2 to 0.7 eV under the highest, and with nitrogen can put it further. Its conduction edge passes over up to as many empty levels that are spread over fewer than ten atoms.", "run_times": ["r²SCAN and HSE06 on the channel's crystal (8 atoms): 8 s on 16 vCPUs (Intel Xeon).", "melt, quench and vibrations of the glass with PET-MAD, 6 runs (108 atoms): 1,813 to 1,977 s each on 4 vCPUs (AMD EPYC, Intel Xeon).", "r²SCAN relaxation of the glass in the DFT code, 6 runs (108 atoms): 291 to 791 s each on 16 vCPUs (AMD EPYC).", "levels of the glass in the DFT code, once with HSE06 and twice with dielectric-dependent PBE0, 6 runs (108 atoms): 370 to 721 s each on 16 vCPUs (AMD EPYC, Intel Xeon).", "melt and quench of the insulator on the channel with PET-MAD, 10 runs (280 atoms): 692 to 1,632 s each on 16 vCPUs (AMD EPYC, Intel Xeon).", "r²SCAN relaxation of the stack in the DFT code, 10 runs (376 atoms): 277 to 539 s each on 16 vCPUs (AMD EPYC, Intel Xeon)."]}